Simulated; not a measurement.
{"formula": "La6Bi2Sb3Se", "space_group": "C2/m", "property": "Bader charges", "method": {"name": "r²SCAN+rVV10, with Bader's analysis of the density", "program": "our DFT code", "known_error": "In our tests on over 100 crystals, our DFT code's and VASP's mean charges of an element differed by 0.01 e in the median, and by about 0.3 e at most, in perchlorates, where our DFT code's match a calculation with all the electrons."}, "notes": ["Sites are numbered by element in the order of the structure's list, and are given only where an element's atoms differ by 0.05 e or more.", "A Bader charge is not an oxidation state: in a salt it's usually smaller, and in an alloy it also counts how the atoms share the space.", "Our own script averages the atoms' charges, and gives any maximum of the density on a bond between two like atoms of a non-metal or metalloid to those atoms.", "Electrons between the atoms, as in an electride, count as an atom's unless the density has a maximum there.", "The values leave out spin–orbit coupling."], "values": {"mean_charges_e": {"La": 1.58, "Bi": -1.56, "Sb": -1.65, "Se": -1.43}, "charges_of_unlike_sites_e": {"La1": 1.58, "La2": 1.55, "La3": 1.61}, "mean_basin_volumes_Å3": {"La": 24.6, "Bi": 45.8, "Sb": 44.6, "Se": 37.5}}, "structure": {"cell": {"a": 19.998, "b": 4.59, "c": 9.192, "beta": 103.29}, "sites": [["La", "4i", 0.164, 0, 0.5786], ["La", "4i", 0.1656, 0, 0.086], ["La", "4i", 0.4981, 0, 0.7454], ["Bi", "4i", 0.3348, 0, 0.1688], ["Sb", "2a", 0, 0, 0], ["Sb", "4i", 0.3327, 0, 0.6651], ["Se", "2c", 0, 0, 0.5]], "relaxed_in": "r²SCAN+rVV10", "starting_structure": "a calculated one from the Alexandria database"}, "ground_state": {"method": "r²SCAN+rVV10", "program": "our DFT code", "energy_above_hull_meV_per_atom": 8, "magnetic_order": "none"}, "run_times": {"this_property": ["Our DFT code, r²SCAN+rVV10 single point with Bader charges (12 atoms, 240 k-points): 29 s on 16 vCPUs (AMD EPYC)."]}}